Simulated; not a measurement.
{"formula": "CeNi2Zn", "space_group": "P6_3/mmc", "property": "plasma frequency and Fermi velocity", "method": {"name": "r²SCAN", "program": "The DFT code and BoltzTraP2 26.3.1", "known_error": "In our tests on 28 metals, its plasma frequencies missed the measured ones by 13% in the median and were mostly too high, most of all in the magnets Fe and FeSn, at 1.7 and 2.6 times the measured."}, "notes": ["BoltzTraP2 interpolated the bands from 1183 irreducible k-points. The sums over the Fermi surface are at 300 K, without spin–orbit coupling, averaged over magnetic domains. The plasma frequency is Drude's, unscreened. All electrons are taken to have one mean free path λ, which isn't calculated. Correlations that make electrons heavier are left out.", "These are the figures of the magnetic order that is given, and can change much with that order.", "Where Ce's 4f states lie at the Fermi level, their correlation can make the real velocity and plasma frequency far lower.", "The remaining notes are on the crystal's structure and ground state.", "r²SCAN leaves the 4f electron of trivalent Ce at the Fermi level, which can make an insulator a metal. A partly filled 4f shell has several states in r²SCAN, and a calculation can end in one that is up to 0.1 eV per atom above the lowest.", "r²SCAN can give a metal moments that are too large, or that the real one lacks, and can choose the wrong order."], "caution": "The crystal's structure or ground state is in some doubt; see the notes after the results.", "structure": {"cell": {"a": 5.147, "c": 16.073}, "sites": [["Ce", "2c", "1/3", "2/3", 0.25], ["Ce", "4f", "1/3", "2/3", 0.0482], ["Ni", "12k", 0.168, 0.336, 0.6255], ["Zn", "2a", 0, 0, 0], ["Zn", "2b", 0, 0, 0.25], ["Zn", "2d", "1/3", "2/3", 0.75]], "relaxed_in": "r²SCAN", "starting_structure": "a measured one from the Crystallography Open Database"}, "values": {"plasma_frequency_eV": 1.86, "rms_fermi_velocity_1e5_m_per_s": 1.39, "resistivity_times_mean_free_path_1e-16_ohm_m2": 23.7, "lowest_plasma_frequency_eV": 1.59, "highest_plasma_frequency_eV": 1.98, "resistivity_times_mean_free_path_along_best_axis_1e-16_ohm_m2": 21.3, "resistivity_times_mean_free_path_along_worst_axis_1e-16_ohm_m2": 30.8, "spin_polarisation_of_current_percent": -16}, "ground_state": {"method": "r²SCAN", "program": "dft", "energy_above_hull_meV_per_atom": 46, "magnetic_order": "ferrimagnetic"}, "notes_on_the_results": {"notes": ["The plasma frequency is 1.98 eV in the ab plane and 1.59 along c, with a root mean square of 1.86.", "The resistivity times λ is 21.3 × 10⁻¹⁶ Ω m² in the ab plane and 30.8 along c, with a harmonic mean of 23.7.", "The mean plasma frequency is 1.20 eV for the majority spin and 1.41 eV for the minority spin, which add in squares. In these sums the two spins have 0.64 and 0.41 states per eV and atom, with root-mean-square velocities of 1.16 and 1.70 × 10⁵ m/s. With one relaxation time, the current's spin polarisation is 16%, in favour of the minority spin.", "The remaining notes are on the crystal's structure and ground state.", "Relaxing the crystal in its magnetic order failed or led to another order, so its structure is not its own minimum.", "A distortion to a lower symmetry shifts atoms by up to 0.01 Å, which is averaged out in the structure that is given."]}, "run_times": {"this_property": ["r²SCAN single point with band energies, 15 runs (24 atoms, 240 k-points, spin-polarised): from 16 min (bands at 216 k-points) to 61 min (bands at 217 k-points) on 16 vCPUs, summing to 6.6 h.", "BoltzTraP2, band interpolation and Boltzmann transport, 4 runs (24 atoms): from 8 s (44 bands, 70 irreducible k-points) to 13 s (45 bands, 1,183 irreducible k-points) on 4 vCPUs, summing to 38 s.", "Together these used 105 vCPU-hours."]}}